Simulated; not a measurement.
{"formula": "LuAu2", "space_group": "I4/mmm", "property": "relaxed structure and ground state", "method": {"name": "PBEsol", "program": "VASP 6.6.1", "in_general": "The crystal is relaxed with density functional theory in VASP, a plane-wave PAW code, using PBEsol, a GGA functional, with spin. DFT starts from a learned potential's guess (PET-MAD or PET-OMat) where that lies near the starting structure, and from the starting structure too where the guess goes far. A few collinear magnetic orders are tried wherever a moment survives, and the relaxation keeps the starting symmetry unless such an order lowers it. All this is at 0 K, for perfectly ordered crystals, without zero-point energy, spin–orbit coupling, a Hubbard U or long-range dispersion forces. VASP gives the energies, forces and stresses, and our own optimiser moves the atoms and the cell, with the stress corrected for the finite cutoff."}, "values": {"volume_Å3_per_atom": 19.32, "density_g_per_cm3": 16.3, "formation_energy_eV_per_atom": -0.865, "band_gap_eV": 0.0, "magnetic_order": "none"}, "structure": {"cell": {"a": 3.618, "c": 8.852}, "sites": [["Lu", "2a", 0, 0, 0], ["Au", "4e", 0, 0, 0.3347]], "relaxed_in": "PBEsol", "starting_structure": "a calculated one from the Materials Project", "before_relaxation": {"space_group": "I4/mmm", "cell": {"a": 3.645, "c": 8.897}, "sites": [["Lu", "2a", 0, 0, 0], ["Au", "4e", 0, 0, 0.3361]]}}, "notes_on_the_results": {"notes": ["Relaxed LuAu₂: space group I4/mmm, 3 atoms in the primitive cell, 19.32 Å³ per atom, 16.30 g/cm³", "Neighbours: Lu has 10 Au (8 at 2.95 and 2 at 2.96 Å) and 4 Lu at 3.62 Å. Au has 5 Au (1 at 2.93 and 4 at 2.97 Å) and 5 Lu (4 at 2.95 and 1 at 2.96 Å).", "Formation energy: −0.865 eV per atom, from hcp Lu (space group P6_3/mmc) and fcc Au (space group Fm-3m).", "Magnetism: no moments. No lower state came from starting with parallel spins.", "Band gap (PBEsol): none, so it is a metal. The density of states at the Fermi level, averaged over about 0.1 eV, is 0.32 per eV per atom."]}, "run_times": {"this_calculation": ["VASP, PBEsol single point, 3 runs (3 atoms, light settings): from 22 s (75 k-points, spin-polarised) to 23 s (400 k-points, spin-polarised) on 16 vCPUs (AMD EPYC), summing to 67 s.", "The learned potential PET-OMat, finite-difference Hessian to precondition DFT's relaxation, 2 runs (3 atoms): 10 to 12 s each on 4 vCPUs.", "VASP, PBEsol relaxation, 2 runs (3 atoms, 3 steps): 42 s (400 k-points) and 68 s (1,944 k-points) on 16 vCPUs.", "VASP, PBEsol single point with band energies (3 atoms, 864 k-points, bands at 184 k-points): 37 s on 16 vCPUs (AMD EPYC).", "Together these used 59 vCPU-minutes."]}}